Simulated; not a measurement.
{"formula": "YPdIn2", "space_group": "I4mm", "property": "relaxed structure and formation energy", "method": {"name": "r²SCAN", "program": "dft", "known_error": "On alloys and other crystals with few anions or none in our tests, it missed measured formation enthalpies by 0.05 eV per atom and volumes by 1.5% on average. Its competing phases and elements may have used any of our builds. Put on one zero, their energies agreed within 0.13 meV per atom in nine of ten, but about one magnetic run in fifty ended in another state."}, "notes": ["A learned potential took the relaxation's first steps, and DFT finished it. No distortion of lower symmetry was looked for, except any that an order of spins or orbitals brings, so the crystal may be unstable against one.", "The hull is built from a list of measured and predicted phases of these elements, in the same method. Most of those were relaxed by a learned potential and then loosely by DFT, which in a few left the potential's cell as it was.", "In our tests the cohesive energies of 22 transition metals missed by 0.4 eV per atom on average, and a compound carries its elements' errors in proportion.", "The states at the Fermi level are averaged over about 0.1 eV.", "A label such as Y1 counts that element's sites, in the structure's order.", "The formation energy is relative to hcp Y (ferromagnetic in r²SCAN, unlike the real metal; the moments lower that metal by about 40 meV per Y atom), fcc Pd (ferromagnetic in r²SCAN, unlike the real metal; the moments lower that metal by about 10 meV per Pd atom) and tetragonal In."], "caution": "Some of these results are doubtful; see the notes after them.", "values": {"formation_energy_eV_per_atom": -0.771, "energy_above_hull_meV_per_atom": 0, "cohesive_energy_eV_per_atom": 4.03, "band_gap_eV": 0.0, "states_at_fermi_level_per_eV_per_atom": 0.36, "unenhanced_sommerfeld_coefficient_mJ_per_K2_per_mol_of_atoms": 0.84, "density_g_per_cm3": 8.11, "volume_Å3_per_atom": 21.76, "magnetic_order": "none", "dimensions_of_bonding": 3, "is_polar": true, "nearest_neighbours_Å": {"Pd–In": 2.74, "Y–Pd": 2.98}, "neighbours": {"Y1": "4 Pd at 3.21 Å and 8 In (4 at 3.26 and 4 at 3.37 Å)", "Y2": "4 Pd at 2.98 Å and 8 In (4 at 3.33 and 4 at 3.36 Å)", "Y3": "4 Pd (1 at 3.03, 2 at 3.12 and 1 at 3.23 Å) and 8 In at 3.18 to 3.52 Å", "Y4": "3 Pd (2 at 3.06 and 1 at 3.44 Å) and 9 In at 3.13 to 3.45 Å", "Pd1": "8 In (2 at 2.80, 2 at 2.81 and 4 at 2.84 Å)", "Pd2": "5 In (2 at 2.79, 2 at 2.85 and 1 at 2.91 Å) and 5 Y at 3.03 to 3.23 Å", "Pd3": "6 In at 2.74 to 2.91 Å and 4 Y (1 at 2.98, 2 at 3.12 and 1 at 3.44 Å)", "In1": "3 Pd (2 at 2.80 and 1 at 2.91 Å), 6 Y at 3.13 to 3.52 Å and 2 In at 3.15 Å", "In2": "3 Pd (2 at 2.79 and 1 at 2.91 Å), 5 In (2 at 3.18, 1 at 3.31 and 2 at 3.50 Å) and 5 Y at 3.19 to 3.42 Å", "In3": "3 Pd (1 at 2.74, 1 at 2.80 and 1 at 2.81 Å), 6 In at 3.02 to 3.31 Å and 2 Y at 3.45 Å", "In4": "3 Pd (1 at 2.84 and 2 at 2.85 Å), 4 In at 3.02 to 3.50 Å and 4 Y (2 at 3.18, 1 at 3.22 and 1 at 3.25 Å)"}, "shortest_distances_of_other_pairs_Å": {"Y–Y": 3.91}, "lowest_mixture_of_other_formulas": [{"formula": "Y2Pd3In5", "space_group": "Cmc2_1", "share_of_atoms": 0.625, "formation_energy_eV_per_atom": -0.721, "structure_is_from": "Alexandria"}, {"formula": "Y3Pd2In4", "space_group": "P-6", "share_of_atoms": 0.188, "formation_energy_eV_per_atom": -0.817, "structure_is_by_analogy": true}, {"formula": "Y3PdIn5", "space_group": "P-62m", "share_of_atoms": 0.188, "formation_energy_eV_per_atom": -0.725, "structure_is_by_analogy": true}], "energy_above_that_mixture_meV_per_atom": -31}, "structure": {"cell": {"a": 13.791, "c": 9.152}, "sites": [["Y", "2a", 0, 0, 0], ["Y", "2a", 0, 0, 0.47], ["Y", "8c", 0.2025, 0.2025, 0.5856], ["Y", "8d", 0.2796, 0, 0.0719], ["Pd", "4b", 0, 0.5, 0.3457], ["Pd", "8c", 0.161, 0.161, 0.927], ["Pd", "8d", 0.215, 0, 0.4346], ["In", "8c", 0.1316, 0.1316, 0.2382], ["In", "8d", 0.1629, 0, 0.7426], ["In", "8d", 0.3826, 0, 0.5964], ["In", "16e", 0.1416, 0.3507, 0.3352]], "relaxed_in": "r²SCAN", "before_relaxation": {"source": "a calculated one from the Materials Cloud three-dimensional crystals database, as copied in the data set Massive Atomic Diversity", "space_group": "I4mm", "cell": {"a": 13.661, "c": 9.068}, "sites": [["Y", "2a", 0, 0, 0], ["Y", "2a", 0, 0, 0.4722], ["Y", "8c", 0.202, 0.202, 0.5868], ["Y", "8d", 0.2802, 0, 0.0742], ["Pd", "4b", 0, 0.5, 0.3473], ["Pd", "8c", 0.1607, 0.1607, 0.9301], ["Pd", "8d", 0.2151, 0, 0.4354], ["In", "8c", 0.131, 0.131, 0.2387], ["In", "8d", 0.1634, 0, 0.7439], ["In", "8d", 0.3826, 0, 0.5981], ["In", "16e", 0.1426, 0.3506, 0.3366]]}}, "notes_on_the_results": {"notes": ["Learned potentials relaxed some other structures of this formula and put them higher, and DFT didn't calculate them, so one may still be lower. The nearest is in space group Cmcm, and is estimated to lie about 10 meV per atom higher.", "The relaxed crystal is itself among the listed phases, one built by analogy with a form of TbPdIn₂.", "No lower state came from starting with parallel or opposed spins."]}, "run_times": {"relaxation_and_ground_state": ["The learned potential PET-MAD, first guess at the structure, which DFT may not use (40 atoms): 11 s on 4 vCPUs (Intel Xeon).", "r²SCAN single point, 14 runs: from 17 s (40 atoms, 48 k-points, light settings) to 1.7 min (80 atoms, 24 k-points, spin-polarised, light settings) on 16 vCPUs (AMD EPYC), summing to 11 min.", "r²SCAN relaxation (40 atoms, 45 k-points, 5 steps): 40 s on 16 vCPUs (AMD EPYC).", "r²SCAN single point with band energies (40 atoms, 48 k-points, bands at 36 k-points): 56 s on 16 vCPUs (AMD EPYC).", "Together these used 3.4 vCPU-hours."]}}